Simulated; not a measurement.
{"formula": "Sr2CaPd", "space_group": "Pnma", "property": "plasma frequency and Fermi velocity", "method": {"name": "r²SCAN", "program": "The DFT code and BoltzTraP2 26.3.1", "known_error": "In our tests on 28 metals, its plasma frequencies missed the measured ones by 13% in the median and were mostly too high, most of all in the magnets Fe and FeSn, at 1.7 and 2.6 times the measured."}, "notes": ["BoltzTraP2 interpolated the bands from 3042 irreducible k-points. The sums over the Fermi surface are at 300 K, without spin–orbit coupling. The plasma frequency is Drude's, unscreened. All electrons are taken to have one mean free path λ, which isn't calculated. Correlations that make electrons heavier are left out."], "structure": {"cell": {"a": 7.967, "b": 10.418, "c": 7.084}, "sites": [["Sr", "8d", 0.1697, 0.0703, 0.1749], ["Ca", "4c", 0.052, 0.25, 0.664], ["Pd", "4c", 0.3747, 0.25, 0.4743]], "relaxed_in": "r²SCAN", "starting_structure": "a calculated one from the Alexandria database"}, "values": {"plasma_frequency_eV": 2.28, "rms_fermi_velocity_1e5_m_per_s": 3.47, "resistivity_times_mean_free_path_1e-16_ohm_m2": 34.9, "lowest_plasma_frequency_eV": 1.81, "highest_plasma_frequency_eV": 2.57, "resistivity_times_mean_free_path_along_best_axis_1e-16_ohm_m2": 28.8, "resistivity_times_mean_free_path_along_worst_axis_1e-16_ohm_m2": 50.2}, "ground_state": {"method": "r²SCAN", "program": "dft", "energy_above_hull_meV_per_atom": 20, "magnetic_order": "none"}, "notes_on_the_results": {"notes": ["The plasma frequency is 2.57 eV along c, 2.39 along a and 1.81 along b, with a root mean square of 2.28. On their own k-mesh, these sums have 0.61 states per eV and atom at the Fermi level.", "The resistivity times λ is 28.8 × 10⁻¹⁶ Ω m² along c, 31.8 along a and 50.2 along b, with a harmonic mean of 34.9."]}, "run_times": {"this_property": ["r²SCAN single point with band energies, 3 runs (16 atoms, 72 k-points): from 30 s (bands at 36 k-points) to 2.5 min (bands at 176 k-points) on 4 vCPUs, summing to 3.9 min.", "r²SCAN single point with band energies, 4 runs (16 atoms, 72 k-points): from 4 s (bands at 320 k-points) to 5 s (bands at 1,014 k-points) on one H100 GPU, summing to 19 s.", "r²SCAN single point with band energies, 7 runs (16 atoms, 72 k-points): from 30 s (bands at 450 k-points) to 1.9 min (bands at 1,014 k-points) on 16 vCPUs, summing to 6.8 min.", "BoltzTraP2, band interpolation and Boltzmann transport, 6 runs (16 atoms, 8 bands): from 2 s (36 irreducible k-points) to 53 s (3,042 irreducible k-points) on 4 vCPUs (Intel Xeon), summing to 69 s.", "Together these used 2.2 vCPU-hours and 19 s of an H100."]}}